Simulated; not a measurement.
{"formula": "In2ClF", "space_group": "P2_1/m", "property": "refractive index and optical absorption", "method": {"name": "r²SCAN+rVV10 by independent particles, moved to HSE06's gap, without excitons, local fields, phonons or spin–orbit coupling", "program": "dft", "known_error": "In our tests on 54 crystals with direct gaps over 1.2 eV, it missed the refractive index measured below the gap by 3% on average, while Abbe numbers were about a quarter too high, and absorption near the edge was often only half the measured."}, "notes": ["Local fields would lower the index and the absorption most for light polarised perpendicular to its chains.", "The onsets share the error of HSE06's gap. In our tests on 31 oxides and halides of Zn, Cd, Ga, In, Ge, Sn or Sb, HSE06's gap was nearly always narrower than the measured one, by 0.55 eV on average.", "Coordinates of k are in the reciprocal axes of the conventional cell."], "caution": "Some of these results are doubtful; see the notes after them.", "structure": {"cell": {"a": 6.403, "b": 3.94, "c": 7.513, "beta": 93.86}, "sites": [["In", "2e", 0.0532, 0.25, 0.1883], ["In", "2e", 0.3838, 0.25, 0.7822], ["Cl", "2e", 0.7719, 0.25, 0.5865], ["F", "2e", 0.4064, 0.25, 0.1141]], "relaxed_in": "r²SCAN+rVV10", "starting_structure": "a calculated one from the Alexandria database"}, "values": {"refractive_index_at_long_wavelengths": 2.75, "electronic_permittivity": 7.59, "refractive_index_at_589_nm": 3.39, "refractive_index_at_589_nm_by_polarisation": {"at 27° from a": 2.76, "at 23° from c": 3.31, "along b": 4.0}, "birefringence_at_long_wavelengths": 0.429, "birefringence_at_589_nm": 1.244, "abbe_number": null, "onset_of_direct_absorption_at_1_per_μm_eV": 1.4, "onset_above_band_gap_eV": 0.98, "onset_of_direct_absorption_at_10_per_μm_eV": 2.14, "direct_absorption_at_589_nm_per_μm": 9.3, "efficiency_of_an_ideal_solar_cell_0.5_μm_thick_by_direct_absorption_percent": 4.6}, "ground_state": {"method": "r²SCAN+rVV10", "program": "dft", "energy_above_hull_meV_per_atom": 41, "magnetic_order": "none"}, "notes_on_the_results": {"notes": ["Every transition is moved up by 0.31 eV, which makes the least direct gap 1.37 eV, as in HSE06. The band gap in HSE06 is 0.42 eV, and without phonons nothing is absorbed between the two.", "The transition across r²SCAN+rVV10's least direct gap, at a point near k = (0.05, 0, −0.39), is allowed: its Kane energy 2|p|²/m is 1.04 eV, as a mean over polarisations.", "Some polarisation reaches 1 per μm at 1.37 eV, and at 1.86 eV all of them do, a spread of 0.49 eV. The first polarisation lies at 25° from a and the last along b, 90° apart.", "Up to 8 eV, the mean ε₂, smoothed by 0.1 eV, has peaks of 10 at 3.2 eV and 4.5 at 6.2 eV.", "Light of 589 nm lies above the direct gap, so the index there is the real part of a complex one, which we haven't tested and which can change fast with the wavelength. The mean index rises by 0.2523 from 656 to 486 nm, for an Abbe number of 9.5, which doesn't count, since the crystal absorbs at or near those wavelengths.", "Sunlight (AM1.5G) offers 66.8 mA/cm² above the band gap of 0.42 eV, of which a film 500 nm thick on a mirror, with no reflection at its front, absorbs 31.9 by direct transitions. With only the radiative loss of a perfect absorber with that gap, a film's efficiency would be 4.6%. With so indirect a gap a real film also absorbs with a phonon's help, as silicon does, and could be far more efficient.", "The remaining notes are on the crystal's structure and ground state.", "In r²SCAN+rVV10, a gap as narrow as this crystal's is often half the real one, or less."]}, "run_times": {"this_property": ["HSE06 single point with band energies (8 atoms, 105 k-points, bands at 4 k-points): 20 s on 16 vCPUs (Intel Xeon).", "r²SCAN+rVV10 single point with independent-particle optics (8 atoms, 180 k-points, 76 bands, k·p interpolation between the k-points): 74 s on 4 vCPUs (Intel Xeon).", "r²SCAN+rVV10 single point with independent-particle optics (8 atoms, 180 k-points, 1 k-point for the optics, 13 empty bands): 26 s on 4 vCPUs (Intel Xeon).", "Together these used 12 vCPU-minutes."]}}